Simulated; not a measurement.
{"formula": "SrYPuO6", "space_group": "P-31c", "property": "magnetic ordering temperature, exchange couplings and magnons", "method": {"name": "r²SCAN+U (U = 1 eV on Pu) fit to collinear orders' energies, with a classical Monte Carlo", "program": "The DFT code and UppASD 6.0.2", "known_error": "Our tests had too few crystals with such spins to give its error."}, "notes": ["These values belong to the calculated collinear order, which may well not be the real one, and another order would have others.", "The couplings are from the energies of collinear orders, with the relaxed crystal held. 10 runs were made, in cells of up to 36 atoms. The k-meshes have 16 to 48 points.", "The Curie–Weiss temperature is much rougher than an ordering temperature, and can have the wrong sign where couplings compete.", "With the same couplings, quantum spins S would have mean-field and Curie–Weiss temperatures (S + 1)/S times as large as these classical ones.", "With a U the couplings and magnons may still be too strong. Classical spins order too low, which can hide that in the temperature.", "The remaining notes are on the crystal's structure and ground state.", "With spin–orbit coupling a gap in r²SCAN+U is usually too narrow, so it needn't be nearer the real one than the gap without.", "r²SCAN+U can choose the wrong magnetic order, or give one to a crystal that really has none."], "caution": "Some of these results are doubtful; see the notes after them.", "structure": {"cell": {"a": 5.771, "c": 10.028}, "sites": [["Sr", "2b", 0, 0, 0], ["Y", "2c", "1/3", "2/3", 0.25], ["Pu", "2d", "2/3", "1/3", 0.25], ["O", "12i", 0.0335, 0.3832, 0.6423]], "relaxed_in": "r²SCAN+U (U = 1 eV on Pu)", "starting_structure": "a calculated one from the Alexandria database"}, "values": {"curie_temperature_K": null}, "ground_state": {"method": "r²SCAN+U", "program": "dft", "energy_above_hull_meV_per_atom": 89, "magnetic_order": "ferromagnetic", "kind_of_order_is_decided_in_this_method": false}, "notes_on_the_results": {"notes": ["Because of the f moments of Pu, none of the figures below is given as a value.", "They are fitted to E = −Σ J e·e over pairs of unit vectors, so a positive J favours parallel spins. There are 3 couplings, out to 8.3 Å, which take in those of longer bonds. The fit misses the energies by 0.00 meV per spin, where those energies span 0.50 meV per spin. The spins are Pu 1.0 μB, by the orders' net moments. Spin–orbit coupling is left out, and the functional describes the f moments of Pu badly, so what follows may be far from the truth.", "The chief couplings in meV, each with the first atom's number of such neighbours: Pu–Pu +0.07 (6 at 5.77 Å), +0.05 (6 at 6.02 Å), −0.02 (6 at 8.34 Å).", "All of one atom's couplings add up to: Pu +0.62 meV.", "In the model this order is stable against every small turn, so no spiral, canting or other order lies lower.", "In a classical Monte Carlo (UppASD) it orders at 1.8 K, against 2.4 K in mean field. The Curie–Weiss temperature is +2.4 K for these classical spins.", "Magnons, by UppASD's linear spin-wave theory without anisotropy: their band is 2.0 meV wide, and the stiffness D of ħω = Dq² is 5.6 meV Å², the geometric mean of three principal values that run from 4.7 to 6.0. That is an exchange stiffness A of 0.02 pJ/m.", "The remaining notes are on the crystal's structure and ground state.", "The ground state's moments on plutonium are the spins alone, without the orbital moments that spin–orbit coupling brings. The real moments on plutonium, and their order, may be quite different, or they may vanish.", "The magnetic order is undecided, since the lowest states are too close to rank with confidence.", "The gap depends on the order: in r²SCAN+U and on the same k-points, another state, with opposed spins and no net moment, has a gap that is 0.08 eV wider."]}, "run_times": {"this_property": ["r²SCAN+U single point, 2 runs (18 atoms, 48 k-points, spin-polarised): 56 to 71 s each on 4 vCPUs (Intel Xeon).", "r²SCAN+U single point, 8 runs (36 atoms, spin-polarised): from 32 s (32 k-points) to 2.2 min (16 k-points) on 16 vCPUs (Intel Xeon), summing to 8.9 min.", "UppASD, classical Heisenberg Monte Carlo temperature scan with the model's ground state and spin waves (2 spins and 18 couplings per cell, supercells of some thousands of spins): 16 s on 16 vCPUs (Intel Xeon).", "Together these used 2.6 vCPU-hours."]}}